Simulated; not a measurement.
{"formula": "FeCo3Pt", "space_group": "P2_1/m", "property": "magnetic ground state among collinear orders", "method": {"name": "r²SCAN", "program": "dft", "known_error": "On metals of V to Ni other than oxides and halides in our tests, it told rightly whether a magnet has a net moment or is an antiferromagnet in 82 of 96, made strong magnets' net moments 14% too large on average, and gave moments to 13 of 22 that have no magnetic order. Its competing phases and elements may have used any of our builds. Put on one zero, their energies agreed within 0.13 meV per atom in nine of ten, but about one magnetic run in fifty ended in another state."}, "notes": ["The moments are spins alone, and a site's is that within a sphere whose radius is about 0.4 of its atom's shortest bond.", "A label such as Co1 counts that element's sites, in the structure's order.", "The values with spin–orbit coupling rest on a further run, with no atom moved and the spins started along c. All the others leave it out.", "Moments that are too large can reverse the polarisation's sign, as they do in iron.", "r²SCAN puts the magnetic metals Cr, Fe and Co too low in energy beside many of their compounds, so one that has been made can seem unstable, most of all where that element is among its competing phases.", "In our tests r²SCAN made most magnetic metals' net moments too large, a few by over half. A weak moment can be several times too large, and even a large one may not be real."], "caution": "Some of these results are doubtful; see the notes after them.", "structure": {"cell": {"a": 5.752, "b": 3.633, "c": 5.789, "beta": 91.13}, "sites": [["Fe", "2e", 0.179, 0.25, 0.0487], ["Co", "2e", 0.3612, 0.25, 0.4611], ["Co", "2e", 0.5467, 0.25, 0.8436], ["Co", "2e", 0.7279, 0.25, 0.2483], ["Pt", "2e", 0.9488, 0.25, 0.6641]], "relaxed_in": "r²SCAN", "starting_structure": "a calculated one from the Alexandria database"}, "values": {"magnetic_order": "ferromagnetic", "kind_of_order_is_decided_in_this_method": true, "net_moment_μB_per_formula_unit": 8.92, "magnetisation_T": 1.72, "site_moments_μB": {"Fe": 3.09, "Co1": 1.98, "Co2": 1.94, "Co3": 2.02, "Pt": 0.37}, "spin_polarisation_at_fermi_level_percent": -60, "with_spin_orbit": {"sizes_of_spin_moments_μB": {"Fe": 3.08, "Co": 1.98, "Pt": 0.37}, "net_spin_moment_μB_per_formula_unit": 8.92}, "without_it_on_the_same_k_points": {"sizes_of_spin_moments_μB": {"Fe": 3.09, "Co": 1.98, "Pt": 0.38}, "net_spin_moment_μB_per_formula_unit": 8.94}, "list_of_orders": [{"order": "parallel spins", "energy_meV_per_magnetic_atom": 0}, {"order": "spins opposed in none of the Co1–Co2 pairs at 2.44 Å, none of the Co2–Fe pairs at 2.44 Å, none of the Co1–Co1 pairs at 2.46 Å, none of the Co2–Fe pairs at 2.48 Å and all of the Fe–Fe pairs at 2.80 Å", "energy_meV_per_magnetic_atom": 50}, {"order": "spins opposed in none of the Co1–Co2 pairs at 2.44 Å, none of the Co2–Fe pairs at 2.44 Å, all of the Co1–Co1 pairs at 2.46 Å, none of the Co2–Fe pairs at 2.48 Å and none of the Fe–Fe pairs at 2.80 Å", "energy_meV_per_magnetic_atom": 131}, {"order": "spins opposed in all of the Co1–Co2 pairs at 2.44 Å, none of the Co2–Fe pairs at 2.44 Å, all of the Co1–Co1 pairs at 2.46 Å, none of the Co2–Fe pairs at 2.48 Å and none of the Fe–Fe pairs at 2.80 Å", "energy_meV_per_magnetic_atom": 141}, {"order": "Co opposed to Fe (spins opposed in none of the Co1–Co2 pairs at 2.44 Å, all of the Co2–Fe pairs at 2.44 Å, none of the Co1–Co1 pairs at 2.46 Å, all of the Co2–Fe pairs at 2.48 Å and none of the Fe–Fe pairs at 2.80 Å)", "energy_meV_per_magnetic_atom": 249}]}, "ground_state": {"method": "r²SCAN", "program": "dft", "energy_above_hull_meV_per_atom": 102}, "notes_on_the_results": {"notes": ["By their coarse meshes of k-points, the list's energies can be several meV off.", "The polarisation is averaged over about 0.1 eV, and is negative since it favours the minority spin.", "This is the lowest state found from 43 collinear starts. The list's distances and energies, per Fe or Co atom, are from rougher runs with fewer k-points, on the structure relaxed from parallel spins. With the two compared states relaxed and with the full k-points, the best other state lies 47 meV per Fe or Co atom higher. The list leaves out further states, from +145 up."]}}